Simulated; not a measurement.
{"formula": "Li2AgLaBr6", "space_group": "R3", "property": "spin–orbit splittings at the band edges", "method": {"name": "r²SCAN with spin–orbit coupling", "program": "dft", "known_error": "In our tests on 11 semiconductors with no atom heavier than tellurium, r²SCAN's split-off energies were typically 5% under the measured ones (in Carrier and Wei, arXiv:cond-mat/0403409), while its gaps are usually too narrow, and its spin splittings have had only one test against measurement (Sakano et al., arXiv:1205.3005)."}, "notes": ["The bands, and so the gap, were made self-consistent with spin–orbit coupling, with no atom moved.", "Coordinates of k are in the reciprocal axes of the conventional cell.", "The remaining notes are on the crystal's structure and ground state.", "r²SCAN+rVV10 puts Cu's and Ag's filled d levels too high, so such a compound's gap is typically 1 to 2 eV too narrow, and can close."], "structure": {"cell": {"a": 7.049, "c": 19.056}, "sites": [["Li", "3a", 0, 0, 0], ["Li", "3a", 0, 0, 0.4969], ["Ag", "3a", 0, 0, 0.2038], ["La", "3a", 0, 0, 0.694], ["Br", "9b", 0.0041, 0.6366, 0.257], ["Br", "9b", 0.0106, 0.3786, 0.7597]], "relaxed_in": "r²SCAN+rVV10", "starting_structure": "a calculated one from the Alexandria database"}, "values": {"r²SCAN_gap_without_the_coupling_eV": 3.56, "r²SCAN_gap_with_the_coupling_eV": 3.43, "valence_top_at": "near k = (0, 0, 0.75)", "conduction_bottom_at": "near k = (0.22, −0.11, 1.42)", "valence_spin_splitting_meV": 59, "conduction_spin_splitting_meV": 14, "conduction_spin_splitting_coefficient_α_eV_Å": "under 0.05"}, "ground_state": {"method": "r²SCAN+rVV10", "program": "dft", "energy_above_hull_meV_per_atom": 60, "magnetic_order": "none"}, "notes_on_the_results": {"notes": ["Without the coupling, neither edge is a threefold level that lies clear of the other bands, so no split-off energy is given.", "Spins at the valence edge: the band's two branches lie 59 meV apart, with their spins along [0 0 1]. The edge is a valley away from the k-points at which time reversal makes them meet, so it has no linear coefficient. Of such points the band comes nearest to the edge at the zone-boundary point k = (0, 0, 1.5), 94 meV lower, near which its branches part by 2αk, with α of 0.60 eV Å along [0 0 1] and next to nothing across it.", "Spins at the conduction edge: the band's two branches lie 14 meV apart. The edge lies 0.200 Å⁻¹ from the zone-boundary point k = (0, 0, 1.5), where time reversal makes them meet, and 4.5 meV lower than the band there. Near that point they have no splitting that is linear in k, or one with a coefficient under 0.05 eV Å. The fit gives about 0.040, which is too small to be resolved here."]}, "run_times": {"this_property": ["r²SCAN single point, 2 runs (10 atoms): 7 s (50 k-points) and 14 s (162 k-points) on 4 vCPUs (Intel Xeon).", "r²SCAN single point with band energies, 3 runs (10 atoms, 50 k-points): from 13 s (bands at 13 k-points) to 28 s (bands at 41 k-points) on 4 vCPUs (Intel Xeon), summing to 65 s.", "r²SCAN+SOC single point with band energies (10 atoms, 50 k-points, with a search for the band edges over many further k-points): 39 s on 16 vCPUs (Intel Xeon).", "Together these used 16 vCPU-minutes."]}}